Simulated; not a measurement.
{"formula": "Li16Nb2ON8", "space_group": "R-3", "property": "effective masses", "method": {"name": "r²SCAN without spin–orbit coupling or phonons, as the bare bands' conductivity masses, averaged over each edge's carriers at 300 K", "program": "The DFT code and BoltzTraP2 26.3.1", "known_error": "We have no test on bands as narrow as its holes', whose masses depend strongly on the functional, and whose real carriers often hop as small polarons, while in our tests the electrons' masses of 12 semiconductors were 8% off HSE06's."}, "notes": ["A carrier's mass is the harmonic mean over directions.", "The distance to the next band is the least at one k-point, among the states within 0.1 eV of the edge.", "Coordinates of k are in the reciprocal axes of the conventional cell.", "The remaining notes are on the crystal's structure and ground state.", "The gap in r²SCAN is typically 20 to 30% too narrow, by our tests."], "values": {"electron_mass_mₑ": 1.2, "electron_masses_by_direction_mₑ": {"in the ab plane": 1.2, "along c": 1.3}, "electron_density_of_states_mass_mₑ": 2.7, "effective_density_of_conduction_states_at_300_K_per_cm3": 1.1e+20, "conduction_bottom_at": "zone-boundary point k = (0, 0.5, 1)", "distance_to_the_next_conduction_band_eV": 0.19, "hole_mass_mₑ": 4.4, "hole_masses_by_direction_mₑ": {"in the ab plane": 7.4, "along c": 2.5}, "hole_density_of_states_mass_mₑ": 12, "effective_density_of_valence_states_at_300_K_per_cm3": 1.1e+21, "valence_top_at": "near k = (0.45, −0.21, 1.32)", "distance_to_the_next_valence_band_eV": 0.0}, "structure": {"cell": {"a": 5.941, "c": 25.288}, "sites": [["Li", "6c", 0, 0, 0.0776], ["Li", "6c", 0, 0, 0.4173], ["Li", "18f", 0.0071, 0.3665, 0.3096], ["Li", "18f", 0.0231, 0.3879, 0.8084], ["Nb", "6c", 0, 0, 0.2495], ["O", "3a", 0, 0, 0], ["N", "6c", 0, 0, 0.3267], ["N", "18f", 0.001, 0.3123, 0.2246]], "relaxed_in": "r²SCAN", "starting_structure": "a calculated one from the Materials Project"}, "ground_state": {"method": "r²SCAN", "program": "dft", "energy_above_hull_meV_per_atom": 0, "magnetic_order": "none"}, "run_times": {"this_property": ["r²SCAN single point with band energies, 5 runs (27 atoms, 49 k-points): from 6 s (bands at 35 k-points) to 18 s (bands at 270 k-points) on 16 vCPUs (AMD EPYC), summing to 69 s.", "r²SCAN single point with band energies (27 atoms, 49 k-points, bands at 1 k-point): 7 s on 4 vCPUs (AMD EPYC).", "BoltzTraP2, band interpolation and Boltzmann transport (27 atoms, 9 bands, 530 irreducible k-points): 6 s on 4 vCPUs (AMD EPYC).", "Together these used 19 vCPU-minutes."]}}